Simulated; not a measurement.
{"formula": "Zr2NiAu3Al2", "space_group": "P3m1", "property": "orbital make-up of the electronic states", "method": {"name": "r²SCAN, with Löwdin's projections of the states", "program": "our DFT code", "known_error": "In our tests on 61 crystals, our DFT code and VASP agreed within 0.05 eV on a centre and 1 point on a share nine times in ten, but another choice of orbitals often changes a share by 10 to 60% of itself, and typically moves a centre by 0.1 eV, or by 0.3 for an early metal's d and 0.7 for a metal's p."}, "notes": ["Our DFT code projects the states on free atoms' orbitals, made orthogonal by Löwdin's method, and our own script averages over energy, so counts and shares are approximate.", "A shell's centre is the mean energy of the middle 80% of its filled states, over all its element's atoms, and its marks are the means around their 10% and 90% points. Its count includes its share of the bonds, so a formally empty shell has one too.", "Energies are from the Fermi level, and states are counted down to −12 eV, or −17 for Zr 4d and Al 3p. A shell may have gaps between its marks, so its centre is a mean and needn't be a level. Weight in a distant band can pull a mark far out, and the centre too.", "Densities of states are of both spins, and are converged to about 5%, except beside narrow peaks and in dips. Those at the Fermi level are averaged over about 0.1 eV, so beside a steep edge they take in its tail.", "The rest of the states lies in shells that aren't named, such as most elements' outer s, or in no orbital, as between the atoms. Most metals' empty p shells aren't projected on, so their neighbours' counts and shares take in part of that weight.", "These states are calculated without spin–orbit coupling, which would split Au 5d."], "structure": {"cell": {"a": 4.354, "c": 8.516}, "sites": [["Zr", "1a", 0, 0, 0], ["Zr", "1b", "1/3", "2/3", 0.4843], ["Ni", "1a", 0, 0, 0.3167], ["Au", "1a", 0, 0, 0.6401], ["Au", "1b", "1/3", "2/3", 0.1641], ["Au", "1b", "1/3", "2/3", 0.8335], ["Al", "1c", "2/3", "1/3", 0.2726], ["Al", "1c", "2/3", "1/3", 0.7339]], "relaxed_in": "r²SCAN", "starting_structure": "a calculated one from the Open Quantum Materials Database"}, "values": {"filled_shells": {"Zr 4d": {"electrons_per_atom": 3.1, "centre_eV": -2.74, "lower_mark_eV": -6.8, "upper_mark_eV": -0.4}, "Ni 3d": {"electrons_per_atom": 8.9, "centre_eV": -2.08, "lower_mark_eV": -3.2, "upper_mark_eV": -1.2}, "Au 5d": {"electrons_per_atom": 9.5, "centre_eV": -5.86, "lower_mark_eV": -7.1, "upper_mark_eV": -4.1}, "Al 3p": {"electrons_per_atom": 2.6, "centre_eV": -3.5, "lower_mark_eV": -7.3, "upper_mark_eV": -0.7}}, "states_at_the_fermi_level_per_eV_per_atom": 0.44, "mean_states_per_eV_per_atom_in_ranges_from_the_fermi_level": {"−1.5 to 0 eV": 0.52, "−0.3 to 0 eV": 0.45, "0 to 0.3 eV": 0.51, "0 to 1.5 eV": 0.46}, "shares_at_the_fermi_level_percent": {"Zr 4d": 46, "Al 3p": 19, "Ni 3d": 15, "Au 5d": 10, "the rest": 9}, "states_at_the_fermi_level_per_eV_per_atom_of_its_element": {"Zr 4d": 0.81, "Ni 3d": 0.54, "Au 5d": 0.12, "Al 3p": 0.34}}, "ground_state": {"method": "r²SCAN", "program": "our DFT code", "energy_above_hull_meV_per_atom": 52, "magnetic_order": "none"}, "notes_on_the_results": {"notes": ["Within 1.5 eV of the Fermi level the density of states, per eV and atom and averaged over about 0.1 eV, is highest (1.11) at the upper end of that range. Within 1.5 eV of the Fermi level it is lowest (0.18) at +0.95 eV."]}, "run_times": {"this_property": ["Our DFT code, r²SCAN single point with density of states (8 atoms, 400 k-points, 2,312-point k-mesh for the density of states): 15 s on 16 vCPUs (AMD EPYC)."]}}